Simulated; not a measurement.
{"formula": "Rh2AuGe", "space_group": "P4/mmm", "property": "relaxed structure and formation energy", "method": {"name": "r²SCAN", "program": "dft", "known_error": "On alloys and other crystals with few anions or none in our tests, it missed measured formation enthalpies by 0.05 eV per atom and volumes by 1.5% on average. Its competing phases and elements may have used any of our builds. Put on one zero, their energies agreed within 0.13 meV per atom in nine of ten, but about one magnetic run in fifty ended in another state."}, "notes": ["A learned potential took the relaxation's first steps, and DFT finished it. No distortion of lower symmetry was looked for, except any that an order of spins or orbitals brings, so the crystal may be unstable against one.", "The values with spin–orbit coupling rest on a further run, with no atom moved. All the others leave it out.", "The hull is built from a list of measured and predicted phases of these elements, in the same method. Most of those were relaxed by a learned potential and then loosely by DFT, which in a few left the potential's cell as it was.", "In our tests the cohesive energies of 22 transition metals missed by 0.4 eV per atom on average, and a compound carries its elements' errors in proportion.", "The states at the Fermi level are averaged over about 0.1 eV.", "The formation energy is relative to fcc Rh, fcc Au and diamond Ge.", "Our list of phases has no other structure of this formula, so none was compared."], "structure": {"cell": {"a": 2.946, "c": 6.813}, "sites": [["Rh", "2g", 0, 0, 0.2912], ["Au", "1c", 0.5, 0.5, 0], ["Ge", "1d", 0.5, 0.5, 0.5]], "relaxed_in": "r²SCAN", "before_relaxation": {"source": "a calculated one from the Alexandria database", "space_group": "P4/mmm", "cell": {"a": 2.977, "c": 6.874}, "sites": [["Rh", "2g", 0, 0, 0.2901], ["Au", "1c", 0.5, 0.5, 0], ["Ge", "1d", 0.5, 0.5, 0.5]]}}, "values": {"formation_energy_eV_per_atom": -0.255, "energy_above_hull_meV_per_atom": 96, "cohesive_energy_eV_per_atom": 4.8, "band_gap_eV": 0.0, "states_at_fermi_level_per_eV_per_atom": 0.52, "unenhanced_sommerfeld_coefficient_mJ_per_K2_per_mol_of_atoms": 1.22, "density_g_per_cm3": 13.35, "volume_Å3_per_atom": 14.78, "magnetic_order": "none", "formation_energy_with_spin_orbit_eV_per_atom": -0.255, "band_gap_with_spin_orbit_eV": 0.0, "states_at_fermi_level_with_spin_orbit_per_eV_per_atom": 0.52, "dimensions_of_bonding": 3, "is_polar": false, "nearest_neighbours_Å": {"Rh–Ge": 2.52, "Rh–Au": 2.88}, "neighbours": {"Rh": "4 Ge at 2.52 Å, 5 Rh (1 at 2.85 and 4 at 2.95 Å) and 4 Au at 2.88 Å", "Au": "8 Rh at 2.88 Å and 4 Au at 2.95 Å [cuboctahedron]", "Ge": "8 Rh at 2.52 Å and 4 Ge at 2.95 Å"}, "shortest_distances_of_other_pairs_Å": {"Au–Ge": 3.41}, "lowest_mixture_of_other_formulas": [{"formula": "Rh2Ge", "space_group": "Pnma", "share_of_atoms": 0.75, "formation_energy_eV_per_atom": -0.468, "structure_is_from": "the Materials Project"}, {"formula": "Au", "share_of_atoms": 0.25}], "energy_above_that_mixture_meV_per_atom": 96}, "notes_on_the_results": {"notes": ["No lower state came from starting with parallel or opposed spins."]}, "run_times": {"relaxation_and_ground_state": ["The learned potential PET-MAD, first guess at the structure, which DFT may not use (4 atoms): 8 s on 4 vCPUs (AMD EPYC).", "r²SCAN single point, 10 runs: from 6 s (4 atoms, 144 k-points, spin-polarised) to 23 s (8 atoms, 288 k-points, spin-polarised, light settings) on 4 vCPUs (Intel Xeon), summing to 2.3 min.", "r²SCAN relaxation (4 atoms, 648 k-points, 6 steps): 13 s on 4 vCPUs (Intel Xeon).", "r²SCAN relaxation (4 atoms, 3,388 k-points, 4 steps): 9 s on 16 vCPUs (Intel Xeon).", "r²SCAN single point with band energies (4 atoms, 726 k-points, bands at 325 k-points): 10 s on 4 vCPUs (Intel Xeon).", "r²SCAN single point with density of states (4 atoms, 2,744 k-points): 17 s on 4 vCPUs (Intel Xeon).", "r²SCAN+SOC single point with density of states (4 atoms, 2,744 k-points): 26 s on 16 vCPUs (Intel Xeon).", "Together these used 22 vCPU-minutes."]}}